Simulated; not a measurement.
{"formula": "C6H5O2N", "space_group": "P-1", "property": "effective masses", "method": {"name": "r²SCAN+rVV10 without spin–orbit coupling or phonons, as the bare bands' conductivity masses, averaged over each edge's carriers at 300 K", "program": "The DFT code and BoltzTraP2 26.3.1"}, "notes": ["A carrier's mass is the harmonic mean over directions.", "The distance to the next band is the least at one k-point, among the states within 0.1 eV of the edge.", "Values are capped at 50 mₑ. A heavier mass is only rough, and the interpolation's noise can make it far too light.", "Coordinates of k are in the reciprocal axes of the conventional cell.", "The remaining notes are on the crystal's structure and ground state.", "In a crystal of molecules, the gap in r²SCAN+rVV10 was typically 35 to 45% narrower than by G₀W₀ in our tests."], "caution": "Some of these results are doubtful; see the notes after them.", "structure": {"cell": {"a": 6.25, "b": 6.965, "c": 7.431, "alpha": 103.75, "beta": 114.36, "gamma": 107.87}, "sites": [["C", "2i", 0.0341, 0.3047, 0.1374], ["C", "2i", 0.0557, 0.2946, 0.3275], ["C", "2i", 0.2477, 0.2431, 0.4531], ["C", "2i", 0.2825, 0.2335, 0.6622], ["C", "2i", 0.3725, 0.2118, 0.1883], ["C", "2i", 0.4091, 0.2007, 0.3819], ["H", "2i", 0.0736, 0.6732, 0.622], ["H", "2i", 0.1151, 0.659, 0.9669], ["H", "2i", 0.1592, 0.2765, 0.865], ["H", "2i", 0.4402, 0.8405, 0.5251], ["H", "2i", 0.4882, 0.1766, 0.1216], ["O", "2i", 0.127, 0.2884, 0.715], ["O", "2i", 0.442, 0.1786, 0.769], ["N", "2i", 0.1905, 0.2646, 0.0701]], "relaxed_in": "r²SCAN+rVV10", "starting_structure": "a measured one from the Crystallography Open Database"}, "values": {"electron_mass_mₑ": 3.9, "electron_masses_by_direction_mₑ": {"at 6° from c": 1.7, "at 23° from the normal to the ac plane": 6.1, "at 14° from [1−10]": "over 50"}, "electron_density_of_states_mass_mₑ": 7.2, "effective_density_of_conduction_states_at_300_K_per_cm3": 4.9e+20, "conduction_bottom_at": "near k = (0.18, 0.3, −0.48)", "distance_to_the_next_conduction_band_eV": 0.06, "hole_mass_mₑ": 4.2, "hole_masses_by_direction_mₑ": {"at 4° from [111]": 1.9, "at 16° from [1−10]": 6.8, "at 5° from [11−1]": 29}, "hole_density_of_states_mass_mₑ": 7.7, "effective_density_of_valence_states_at_300_K_per_cm3": 5.4e+20, "valence_top_at": "near k = (−0.33, 0.2, 0.15)", "distance_to_the_next_valence_band_eV": 0.05}, "ground_state": {"method": "r²SCAN+rVV10", "program": "dft", "energy_above_hull_meV_per_atom": 211, "magnetic_order": "none"}, "notes_on_the_results": {"notes": ["Electrons, whose edge lies at a point near k = (0.18, 0.3, −0.48): 1.72 mₑ at 6° from c, 6.10 at 23° from the normal to the ac plane and 60 at 14° from [1−10], with a harmonic mean of 3.94. Their density-of-states mass, with all bands and valleys, is 7.21 mₑ. At the edge's own wavevector, the next band lies 0.21 eV higher. Among the states within 0.1 eV of the edge, that vertical distance falls to about 0.06 eV.", "HSE06 puts the valence top at zone-boundary point k = (0.5, −0.5, 0), so the holes' masses may differ from these.", "The remaining notes are on the crystal's structure and ground state.", "Its volume ends 8% smaller than in the measured structure from which it began. The calculation leaves out thermal and zero-point expansion.", "Learned potentials relaxed some other structures of this formula and put them higher, and DFT didn't calculate them, so one may still be lower."], "on_the_method": {"known_error": "We have no test on crystals of molecules or on bands as narrow as its electrons' and holes', whose masses depend strongly on the functional, and whose real carriers often hop as small polarons."}}, "run_times": {"this_property": ["r²SCAN+rVV10 single point with band energies, 6 runs (28 atoms, 45 k-points): from 5 s (bands at 2 k-points) to 18 s (bands at 320 k-points) on 16 vCPUs (AMD EPYC), summing to 65 s.", "BoltzTraP2, band interpolation and Boltzmann transport (28 atoms, 5 bands, 584 irreducible k-points): 9 s on 4 vCPUs (AMD EPYC).", "Together these used 18 vCPU-minutes."]}}